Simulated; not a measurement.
{"formula": "La3Pd3Ga", "space_group": "C2/m", "property": "electric field gradients and quadrupole couplings", "method": {"name": "r²SCAN", "program": "our DFT code", "known_error": "In our tests on 74 crystals, 83 quadrupole couplings of various elements lay typically 10% from the measured ones, and within 25% four times in five, though small ones can be far off."}, "notes": ["The gradients are for atoms at rest. Vzz is the tensor's principal value of largest size. A coupling is the size of eQVzz/h, for the isotope's tabulated quadrupole moment Q (Stone, IAEA, INDC(NDS)-0833, 2021). A site's number counts its element's sites in the structure's order."], "caution": "Some of these results are doubtful; see the notes after them.", "structure": {"cell": {"a": 11.56, "b": 4.18, "c": 15.062, "beta": 110.26}, "sites": [["La", "4i", 0.0282, 0, 0.3851], ["La", "4i", 0.1004, 0, 0.924], ["La", "4i", 0.2358, 0, 0.2298], ["Pd", "4i", 0.3654, 0, 0.4569], ["Pd", "4i", 0.3759, 0, 0.925], ["Pd", "4i", 0.4665, 0, 0.7641], ["Ga", "4i", 0.2582, 0, 0.5973]], "relaxed_in": "r²SCAN", "starting_structure": "a calculated one from the Alexandria database"}, "values": {"sites": {"La1": {"Vzz_1e21_V_per_m2": 7.83, "asymmetry": 0.62, "isotope": "139La", "quadrupole_coupling_size_MHz": 39.0, "highest_NQR_line_MHz": 8.02}, "La2": {"Vzz_1e21_V_per_m2": -3.14, "asymmetry": 0.77, "isotope": "139La", "quadrupole_coupling_size_MHz": 15.7, "highest_NQR_line_MHz": 3.14}, "La3": {"Vzz_1e21_V_per_m2": -6.16, "asymmetry": 0.59, "isotope": "139La", "quadrupole_coupling_size_MHz": 30.7, "highest_NQR_line_MHz": 6.33}, "Pd1": {"Vzz_1e21_V_per_m2": 6.35, "asymmetry": 0.84, "isotope": "105Pd", "quadrupole_coupling_size_MHz": 101, "highest_NQR_line_MHz": 27.5}, "Pd2": {"Vzz_1e21_V_per_m2": 8.23, "asymmetry": 0.83, "isotope": "105Pd", "quadrupole_coupling_size_MHz": 131, "highest_NQR_line_MHz": 35.7}, "Pd3": {"Vzz_1e21_V_per_m2": 10.0, "asymmetry": 0.59, "isotope": "105Pd", "quadrupole_coupling_size_MHz": 160, "highest_NQR_line_MHz": 45.2}, "Ga": {"Vzz_1e21_V_per_m2": 4.62, "asymmetry": 0.16, "Vzz_axis": "at 86° to its shortest bond (to Pd)", "isotope": "69Ga", "quadrupole_coupling_size_MHz": 19.1, "highest_NQR_line_MHz": 9.58}}}, "ground_state": {"method": "r²SCAN", "program": "our DFT code", "energy_above_hull_meV_per_atom": 46, "magnetic_order": "none"}, "notes_on_the_results": {"notes": ["By Löwdin's projections, Ga's p orbital along the axis of Vzz holds 0.71 electrons, and the two across it 0.77 each on average. These counts move charge from anions to cations, so they compare only between sites with like neighbours, and to about 0.03 electron. In our tests an imbalance of under 0.2 electron followed the gradient poorly.", "The gradient at Pd1, Pd2 and Pd3 is what is left of large parts that cancel. In our repeats of gradients over 0.3 × 10²¹ V/m² that passed our other checks, our DFT code's and VASP's sizes differed by over a quarter at 3 of 36 sites of Pd and 12 of 55 of Pt.", "At La1, La2, La3, Pd1, Pd2 and Pd3, a coarser mesh of k-points may change the gradient by up to a quarter, or by 0.04 × 10²¹ V/m² where it is small.", "Where the asymmetry is near 1, Vzz's sign and axis say little."]}, "run_times": {"this_property": ["Our DFT code, r²SCAN single point with electric field gradients, 2 runs (14 atoms): 32 s (720 k-points) and 39 s (288 k-points) on 16 vCPUs.", "Our DFT code, r²SCAN single point (14 atoms, 288 k-points): 20 s on 16 vCPUs (AMD EPYC).", "Together these used 24 vCPU-minutes."]}}